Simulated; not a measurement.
{"film": "amorphous Ta₂O₅", "guest": "Rh", "method": "Plane-wave PAW DFT in our DFT code, at Γ, in fixed periodic cells with one added atom of the guest. Many starts were proposed by a learned potential, and r²SCAN found every structure here, with a cutoff of 330 eV, coarse grids and a held total spin. Energies are single points at those structures, with a free spin and the program's search for lower electronic states, in r²SCAN, r²SCAN+rVV10 and PBEsol at 570 eV, and in HSE06 and DD-PBE0 at 510 eV. (The cutoffs are smooth, and the program's warnings quote their upper ends, 10% higher.) Another method may prefer another site, spin or path than r²SCAN's. DD-PBE0 is PBE0 with 1/ε∞ of exact exchange, here 0.23. A full shell with a wide gap was tested for a magnetic state only in r²SCAN. There is no spin–orbit coupling, and no thermal or zero-point term. A cell's highest filled and lowest empty Kohn–Sham levels are given where they lie at the guest, shifted for its images, which can put them outside the gap.", "cells": "The film is modelled by 6 periodic cells, with no surface, which were chosen from 8 for a low energy and a wide gap. First the learned potential PET-MAD-S 1.6 quenched them from the melt at a median rate of about 70 K/ps, with springs to keep hot anions from pairing. r²SCAN, in an earlier build of our DFT code, then aged each by keeping whichever of over 100 local disturbances lowered it, and r²SCAN+rVV10 relaxed it to zero stress. This record uses 3 of them.", "check_against_measurements": "We found no measured energy of solution or charge level to check these against. Ten ions' bonds in silica, two silicate glasses and As₂Se₃ were a mean of 3.7% from those in X-ray absorption, and mostly too long, which missed our mark of 3%. The measured ions have compensating charges nearby, which these lack, and six are in a glass of another composition.", "known_errors": "Cells scatter by a median 0.14 eV, and in 10 trials another seed's first search moved the stablest energy by a mean of 0.15 eV (each about 6% of a typical one), and at worst by 0.65 eV. In cells four times as large, 9 energies at charge +1 moved by a mean of 0.02 eV (about 1%), 16 at +2 by 0.10 eV (2%), and 10 at higher charges by 0.25 eV (5%), and at worst by 0.53 eV. About a tenth of charged sites have a potential that is centred away from the guest, and can be further off. VASP's r²SCAN, at the same structures, differed from 21 energies of solution by a mean of 0.04 eV (1.5%). A search twice as hard found a site over 0.1 eV lower for 16 of 81 charges, and ended that much higher for 3. Real films have rarer and deeper sites, and other defects, than a few small cells do, and their density may differ.", "film_alone": {"atoms_in_a_cell": {"O": 75, "Ta": 30}, "density_g_per_cm3": 7.82, "r²SCAN_permittivity_at_Γ_as_a_median_of_three_cells": {"static": 22.33, "optical": 4.35}, "gap_at_Γ_eV": {"r²SCAN": 3.74, "r²SCAN+rVV10": 3.73, "PBEsol": 3.27, "HSE06": 4.81, "DD-PBE0": 5.39}}, "definitions": "An energy of solution is that of moving one atom from its own crystal (fcc Rh, relaxed in each semilocal method on a dense mesh), or from the vacuum, to the lowest site found in a cell. Any electrons go to or from the middle of that method's gap. A real contact sets another Fermi level, and each eV higher adds the charge × 1 eV, so a negative energy needn't mean that the metal dissolves. A charge is the whole cell's, and needn't be the guest's oxidation state. Its images are corrected by Kumagai and Oba's scheme. Charges from −1 to +3 were tried. A learned potential relaxed over 100 starts in a cell, in its voids and its bonds, and at each charge r²SCAN relaxed the lowest few and some others. In cell 1 r²SCAN also started from low sites found there for Co, Au and Ru. In cell 2 r²SCAN also started from low sites found there for Ru, Ge and Mo. In cell 3 r²SCAN also started from low sites found there for W and Sc. The guest replaces no atom, so a slow reaction with the film could end lower. A charge has values only if r²SCAN leaves no loose electron, hole or spin in the film in at least half of the cells, though the film's own bonds may take up or give a pair of electrons. A level under 0 or over the gap lies in a band. Two of the film's atoms count as bonded up to 0.33 Å over their covalent radii's sum, unless both are Si, Ge, B or P and they share two or more N, O or C neighbours. A bond is listed as broken or made only if their distance also changes by over 0.5 Å, and a metal's contacts with metals, Si or Ge aren't listed.", "stablest_charge_at_mid-gap": {"r²SCAN": "+2", "r²SCAN+rVV10": "+2", "PBEsol": "+1", "HSE06": "+3", "DD-PBE0": "+3"}, "references'_moments_μB": {"the_free_atom": 3.0}, "mean_charge_levels_over_the_valence_edge_eV": {"r²SCAN": {"+3/+2": 1.85, "+2/+1": 1.95, "+1/−1": 2.79}, "r²SCAN+rVV10": {"+3/+2": 1.85, "+2/+1": 1.92, "+1/−1": 2.78}, "PBEsol": {"+3/+1": 1.62, "+1/−1": 2.45}, "HSE06": {"+3/+2": 2.48, "+2/+1": 2.78, "+1/−1": 3.63}, "DD-PBE0": {"+3/+2": 2.78, "+2/+1": 3.03, "+1/−1": 3.9}}, "methods_agree_on": {"the_stablest_charge": false, "the_sign_from_its_crystal": true, "the_sign_from_the_free_atom": true}, "by_charge": {"−1": {"mean_from_its_crystal_eV": {"r²SCAN": 3.12, "r²SCAN+rVV10": 3.01, "PBEsol": 3.08}, "mean_from_the_free_atom_eV": {"r²SCAN": -2.29, "r²SCAN+rVV10": -2.78, "PBEsol": -3.59, "HSE06": -1.11, "DD-PBE0": -1.2}, "r²SCAN_lowest_sites": {"cell 1": {"charge_correction_in_that_eV": 0.07, "film's_bonds_changed": {"broken": {"Ta–O": 2}}, "neighbours_Å": "O 2.02, O 2.04, O 2.38, Ta 2.52, O 2.55", "guest's_Bader_charge_e": -0.03, "cell's_moment_μB": 0, "highest_filled_level": {"over_the_film's_valence_edge_eV": 2.35, "share_on_the_guest": 0.68}}, "cell 2": {"from_its_crystal_eV": 3.19, "charge_correction_in_that_eV": 0.07, "film's_bonds_changed": {"broken": {"Ta–O": 1}, "made": {"Ta–O": 1}}, "neighbours_Å": "O 1.99, O 2.06, O 2.46, Ta 2.59", "guest's_Bader_charge_e": 0.02, "cell's_moment_μB": 0, "highest_filled_level": {"over_the_film's_valence_edge_eV": 2.11, "share_on_the_guest": 0.63}}, "cell 3": {"charge_correction_in_that_eV": 0.06, "film's_bonds_changed": "none", "neighbours_Å": "O 2.03, O 2.06, O 2.31, Ta 2.55, Ta 3.36", "guest's_Bader_charge_e": -0.14, "cell's_moment_μB": 0, "highest_filled_level": {"over_the_film's_valence_edge_eV": 1.87, "share_on_the_guest": 0.55}}}}, "0": {"mean_from_its_crystal_eV": {"r²SCAN": 2.32, "r²SCAN+rVV10": 2.21, "PBEsol": 2.62}, "mean_from_the_free_atom_eV": {"r²SCAN": -3.09, "r²SCAN+rVV10": -3.57, "PBEsol": -4.05, "HSE06": -2.23, "DD-PBE0": -2.29}, "r²SCAN_lowest_sites": {"cell 1": {"from_its_crystal_eV": 2.31, "film's_bonds_changed": "none", "neighbours_Å": "O 2.13, O 2.19, O 2.28, O 2.32, Ta 2.57", "guest's_Bader_charge_e": 0.42, "cell's_moment_μB": 1.0, "guest's_Hirshfeld_moment_μB": 0.86, "highest_filled_level": {"over_the_film's_valence_edge_eV": 2.26, "share_on_the_guest": 0.61}}, "cell 2": {"from_its_crystal_eV": 2.4, "film's_bonds_changed": "none", "guest's_Bader_charge_e": 0.37, "cell's_moment_μB": 1.0, "guest's_Hirshfeld_moment_μB": 0.83, "highest_filled_level": {"over_the_film's_valence_edge_eV": 1.79, "share_on_the_guest": 0.77}, "lowest_empty_level": {"over_the_film's_valence_edge_eV": 3.43, "share_on_the_guest": 0.57}}, "cell 3": {"film's_bonds_changed": "none", "neighbours_Å": "O 2.12, O 2.27, O 2.35, O 2.46, Ta 2.57", "guest's_Bader_charge_e": 0.29, "cell's_moment_μB": 1.0, "guest's_Hirshfeld_moment_μB": 0.87, "highest_filled_level": {"over_the_film's_valence_edge_eV": 2.27, "share_on_the_guest": 0.61}}}}, "+1": {"mean_from_its_crystal_eV": {"r²SCAN": 1.29, "r²SCAN+rVV10": 1.18, "PBEsol": 1.45}, "mean_from_the_free_atom_eV": {"r²SCAN": -4.12, "r²SCAN+rVV10": -4.61, "PBEsol": -5.22, "HSE06": -3.57, "DD-PBE0": -3.61}, "r²SCAN_lowest_sites": {"cell 1": {"from_its_crystal_eV": 1.1, "charge_correction_in_that_eV": 0.06, "film's_bonds_changed": {"broken": {"Ta–O": 6}, "made": {"Ta–O": 8}}, "neighbours_Å": "O 1.95, O 2.01, O 2.03, O 2.08, O 2.59", "guest's_Bader_charge_e": 0.76, "cell's_moment_μB": 0, "highest_filled_level": {"over_the_film's_valence_edge_eV": 1.6, "share_on_the_guest": 0.7}}, "cell 2": {"from_its_crystal_eV": 1.62, "charge_correction_in_that_eV": 0.03, "film's_bonds_changed": "none", "neighbours_Å": "O 2.03, O 2.06, O 2.17, O 2.26", "guest's_Bader_charge_e": 0.71, "cell's_moment_μB": 0, "highest_filled_level": {"over_the_film's_valence_edge_eV": 1.93, "share_on_the_guest": 0.83}, "atoms_within_3.6_Å_of_the_guest_xyz": "O 0.65 -1.17 -1.53; O 1.87 -0.23 0.83; O -0.60 1.56 1.39; O -1.93 -0.36 -1.11; Ta 1.36 -1.89 1.57; O -0.58 -2.44 1.65; Ta -1.13 -1.76 -2.43; O -0.08 3.27 -0.83; O 0.42 -0.80 3.25; O 1.23 -3.23 0.17"}, "cell 3": {"charge_correction_in_that_eV": 0.05, "film's_bonds_changed": "none", "neighbours_Å": "O 2.03, O 2.11, O 2.12, O 2.13", "guest's_Bader_charge_e": 0.6, "cell's_moment_μB": 0, "highest_filled_level": {"over_the_film's_valence_edge_eV": 1.16, "share_on_the_guest": 0.69}, "lowest_empty_level": {"over_the_film's_valence_edge_eV": 3.49, "share_on_the_guest": 0.36}}}}, "+3": {"mean_from_its_crystal_eV": {"r²SCAN": 1.23, "r²SCAN+rVV10": 1.14, "PBEsol": 1.48}, "mean_from_the_free_atom_eV": {"r²SCAN": -4.18, "r²SCAN+rVV10": -4.65, "PBEsol": -5.19, "HSE06": -4.02, "DD-PBE0": -4.02}, "r²SCAN_lowest_sites": {"cell 1": {"charge_correction_in_that_eV": 0.55, "film's_bonds_changed": "none", "neighbours_Å": "O 1.95, O 2.06, O 2.06, O 2.09, O 2.09, O 2.17", "guest's_Bader_charge_e": 1.41, "cell's_moment_μB": 0, "highest_filled_level": {"over_the_film's_valence_edge_eV": 0.26, "share_on_the_guest": 0.62}, "lowest_empty_level": {"over_the_film's_valence_edge_eV": 2.36, "share_on_the_guest": 0.51}}, "cell 2": {"from_its_crystal_eV": 1.18, "charge_correction_in_that_eV": 0.24, "film's_bonds_changed": {"broken": {"Ta–O": 3}, "made": {"Ta–O": 5}}, "neighbours_Å": "O 1.98, O 2.00, O 2.00, O 2.07, O 2.14, O 2.21", "guest's_Bader_charge_e": 1.36, "cell's_moment_μB": 0, "highest_filled_level": {"over_the_film's_valence_edge_eV": 0.66, "share_on_the_guest": 0.57}, "lowest_empty_level": {"over_the_film's_valence_edge_eV": 3.09, "share_on_the_guest": 0.43}}, "cell 3": {"charge_correction_in_that_eV": 0.56, "film's_bonds_changed": "none", "neighbours_Å": "O 2.01, O 2.02, O 2.03, O 2.03, O 2.04, O 2.10", "guest's_Bader_charge_e": 1.43, "cell's_moment_μB": 0, "highest_filled_level": {"over_the_film's_valence_edge_eV": 0.19, "share_on_the_guest": 0.53}, "lowest_empty_level": {"over_the_film's_valence_edge_eV": 2.64, "share_on_the_guest": 0.48}, "atoms_within_3.6_Å_of_the_guest_xyz": "O 1.77 -0.67 0.67; O -0.99 -1.73 -0.37; O -1.47 0.92 -1.06; O 0.68 -0.47 -1.85; O 1.09 1.71 -0.27; O -0.50 0.64 1.93; Ta 0.06 1.58 -2.22; Ta 2.55 1.36 0.86; Ta -0.03 -2.36 -1.96; O -2.67 -1.44 1.71; Ta -1.83 -0.38 2.99; O -0.31 -1.77 3.06; Ta 2.46 -2.38 0.97; O 2.16 0.98 2.65; O 1.67 -3.09 -0.74"}}}}, "doubts": ["Some of these results are doubtful; see the notes after them."], "notes_on_the_results": {"doubts": ["At charge +1, the cells' sites rank quite differently in PBEsol than in r²SCAN, so the mean there is probably too high, and its levels unsure."]}, "run_times": ["the guest's starting places, by geometry alone, 3 runs: 10 to 11 s each on 4 vCPUs (Intel Xeon).", "relaxations with a learned potential, and not DFT, 30 runs (106 atoms): 3 to 18 s each on one shared H100.", "relaxations at each charge, in r²SCAN at the searches' cutoff, in our DFT code, 3 runs (106 atoms): 228 to 263 s each on one H100.", "relaxations at each charge, in r²SCAN at the searches' cutoff, in our DFT code, 15 runs (106 atoms): 631 to 1,406 s each on 4 vCPUs (AMD EPYC 9755).", "relaxations of the film with the guest taken out, in r²SCAN at the searches' cutoff, in our DFT code, 5 runs (105 atoms): 122 to 430 s each on 4 vCPUs (AMD EPYC 9755, Intel Xeon).", "single points in r²SCAN, with the search for lower states, in our DFT code, 2 runs (105 atoms): 129 to 156 s each on 8 vCPUs (AMD EPYC 9755).", "single points in r²SCAN, then r²SCAN+rVV10, then PBEsol, with the search for lower states, in our DFT code, 18 runs (105 to 106 atoms): 105 to 738 s each on 8 vCPUs (AMD EPYC, AMD EPYC 9755, Intel Xeon).", "single points in HSE06, then DD-PBE0, with the search for lower states, in our DFT code, 3 runs (105 atoms): 15 to 18 s each on one H200.", "single points in HSE06, then DD-PBE0, with the search for lower states, in our DFT code, 15 runs (106 atoms): 29 to 104 s each on one H100.", "the free atom in r²SCAN, in our DFT code (1 atoms): 34 s on 8 vCPUs (AMD EPYC).", "the free atom in r²SCAN+rVV10, in our DFT code (1 atoms): 91 s on 8 vCPUs (Intel Xeon).", "the free atom in PBEsol, in our DFT code (1 atoms): 21 s on 8 vCPUs (AMD EPYC).", "the free atom in HSE06, in our DFT code (1 atoms): 59 s on 8 vCPUs (Intel Xeon).", "the free atom in DD-PBE0, in our DFT code (1 atoms): 63 s on 8 vCPUs (Intel Xeon).", "the guest's own crystal, relaxed in r²SCAN, in our DFT code (1 atoms): 12 s on 8 vCPUs (AMD EPYC).", "the guest's own crystal, relaxed in r²SCAN+rVV10, in our DFT code (1 atoms): 25 s on 8 vCPUs (Intel Xeon).", "the guest's own crystal, relaxed in PBEsol, in our DFT code (1 atoms): 13 s on 8 vCPUs (AMD EPYC)."]}